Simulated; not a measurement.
{"title": "GaCl₃(g) + H* → GaCl₂* + HCl(g), at a surface Ge atom on H-covered Ge(111)", "sort": "exchange with a surface group", "process": "epitaxy on Ge from the vapour, or its doping, pretreatment or contamination", "equation": "GaCl₃(g) + H* → GaCl₂* + HCl(g)", "surface": "H-covered Ge(111): unreconstructed. Each dangling bond bears H. The site is a surface Ge atom. In the equation, * marks a group on the surface.", "molecules": ["gallium trichloride"], "series": [{"series": "exchange with a surface group, as the reaction changes (crystal: Ge; face: (111); cover of the other sites: H; at a surface Ge atom)", "what_changes": "the reaction", "here": "GaCl₃(g) + H* → GaCl₂* + HCl(g)"}, {"series": "exchange with a surface group, as the crystal changes (reaction: GaCl₃(g) + H* → GaCl₂* + HCl(g); face: (111); cover of the other sites: H)", "what_changes": "the crystal", "here": "Ge, at a surface Ge atom"}, {"series": "exchange with a surface group, as the face changes (reaction: GaCl₃(g) + H* → GaCl₂* + HCl(g); crystal: Ge; cover of the other sites: H; at a surface Ge atom)", "what_changes": "the face", "here": "(111)"}], "method": {"slab": "The slab has 8 atomic layers, and was built at the bulk's r²SCAN+rVV10 lattice constants. Its lowest two layers are held, as is the underside's ending of H. The top's reconstruction and cover were chosen, and weren't tested against others. For this record DFT relaxed all but the 27 held atoms of the slab's 90 (Ge₇₂H₁₈), in a periodic cell of 12.00 by 12.00 Å at 120° (1.25 nm²) that is 27.5 Å high.", "dft": "Plane-wave PAW DFT in our DFT code, with a cutoff of 510 eV (around which the plane waves fade out), a 2×2 mesh of k-points shifted from Γ by 0.5 and 0.5 of a step, Gaussian smearing of 0.02 eV and a dipole correction. Each gas is one molecule in a box, at the same cutoff. Structures were converged on r²SCAN+rVV10's own forces, to 0.03 eV/Å unless a doubt says otherwise, by our optimiser, in which a learned potential only chooses the next point. Each energy is then a single point with a search for lower electronic states, magnetic ones included. The values in HSE06-D3(BJ), rev-vdW-DF2, RPBE and ωB97M-V are such single points on r²SCAN+rVV10's structures, and not those methods' own minima or saddles. RPBE has no dispersion term, so can put a state that dispersion binds, as it does a large adsorbed molecule, far too high.", "search": "Paths were searched with the potential PET-MAD (PET-MAD-S 1.6, learned from r²SCAN without spin), with D3(BJ) added. From 1 choice of reacting atoms it relaxed 102 poses with the bonds half made, tried to climb from 8 of them to saddles, and drove the bonds from 10 other starts, and found 18 paths, repeats included. One of the lowest paths was then tried in DFT. Each saddle has a negative curvature in DFT, and was followed down on both sides. A lower path, or another reaction altogether, may exist. Any barrier between the gas and the path's start wasn't searched for in DFT.", "clusters": "A value “on a cluster” is the slab's in ωB97M-V, plus the named method's less ωB97M-V's on H10Cl3GaGe4, which is cut from each structure around the reacting atoms, with H on its 9 cut bonds. A gas is its own cluster. Those runs are our DFT code's, all-electron and scalar-relativistic, with the functionals in x2c-TZVPPall with added diffuse functions, and with no counterpoise correction. CCSD(T) is on restricted Hartree–Fock orbitals, with a frozen core and frozen natural orbitals, in x2c-TZVPPall, and MP2 adds the step to x2c-QZVPPall with diffuse functions, without extrapolating. Whatever the cluster leaves out, such as most of a molecule's binding by dispersion, stays the hybrid's. As a test of the cut, the change from r²SCAN+rVV10 to ωB97M-V in the barrier differs by 0.02 eV between cluster and slab, or 2% of that value.", "zero_point_terms": "They are harmonic, from the vibrations of 9 atoms at and around the reacting bonds, with all the others held. Each is for r²SCAN+rVV10's own states, and needn't suit a method whose value is between others.", "warnings": "The optimiser's points go through the program's interface for dynamics, which can warn of a trajectory's energy whenever the search jumps to an unrelated structure. A real change of electronic state at a given structure shows against its single point, and is then listed as a doubt."}, "known_errors": ["This sort of step hasn't been checked against measurements. Where 17 of our saddles' energies from the gas were set against experiments, mostly for small molecules on silicon and metals, r²SCAN+rVV10 was off by 0.38 eV on average (70% of their mean size), and too low in 16. On the same structures the error was 0.30 eV (55%) in rev-vdW-DF2, 0.28 eV (51%) in RPBE.", "In 94 random steps of this kind, a second search with two to four times the tries found a path more than 0.1 eV lower, or one with no barrier, in 6, where barriers averaged 1.0 eV. Six slower ones hadn't ended, and neither search can find a mechanism that wasn't among its routes.", "On our structures, mostly of non-metals, VASP's single points repeated 133 of r²SCAN+rVV10's barriers to 0.008 eV on average (1% of their mean size), and 159 reaction energies to 0.012 eV (1%). A finer k-mesh moved such values by under 0.01 eV on average (under 1%), and by 0.17 eV at most.", "Energies are electronic ones, extrapolated to no smearing, with no zero-point, thermal or entropy terms and no spin–orbit coupling. They hold for this slab and coverage, and the slab's size wasn't varied for this case."], "reacting_bonds": {"site_and_mechanism": "the two bonds swap partners", "bonds_to_form": ["Ga91–Ge5", "Cl92–H89"], "bonds_to_break": ["Ge5–H89"], "bonds_free_to_break_or_stay": ["Ga91–Cl92"]}, "outcome": "One saddle was found on the path.", "values": [{"quantity": "barrier", "definition": "The energy of the saddle less that of the path's start.", "eV": {"r²SCAN+rVV10": 1.17, "CCSD(T) on a cluster": 1.37, "HSE06-D3(BJ)": 1.2, "rev-vdW-DF2": 1.11, "RPBE": 1.32, "ωB97M-V": 1.4}, "agreement": "The slab's 4 methods with dispersion span 0.29 eV, or 25% of r²SCAN+rVV10's value.", "zero_point_term_to_add_eV": {"r²SCAN+rVV10": -0.08}}, {"quantity": "saddle's energy from the gas", "definition": "The energy of the saddle less that of the reactants apart. It's negative where the saddle lies below the gas's level.", "eV": {"r²SCAN+rVV10": 0.5, "CCSD(T) on a cluster": 0.75, "HSE06-D3(BJ)": 0.36, "rev-vdW-DF2": 0.48, "RPBE": 1.32, "ωB97M-V": 0.79}, "agreement": "The slab's 4 methods with dispersion agree on the sign, and span 0.43 eV, or 86% of r²SCAN+rVV10's value. RPBE, without dispersion, has the same sign as r²SCAN+rVV10.", "zero_point_term_to_add_eV": {"r²SCAN+rVV10": -0.08}}, {"quantity": "reverse barrier", "definition": "The energy of the saddle less that of the path's end.", "eV": {"r²SCAN+rVV10": 0.82, "CCSD(T) on a cluster": 1.03, "HSE06-D3(BJ)": 0.91, "rev-vdW-DF2": 0.83, "RPBE": 0.92, "ωB97M-V": 1.06}, "agreement": "The slab's 4 methods with dispersion span 0.24 eV, or 29% of r²SCAN+rVV10's value.", "zero_point_term_to_add_eV": {"r²SCAN+rVV10": -0.09}}, {"quantity": "adsorption energy", "definition": "The energy of the path's start less that of the reactants apart. It's negative where the gas binds, before it reacts. Only places near the reacting sites were searched.", "eV": {"r²SCAN+rVV10": -0.68, "CCSD(T) on a cluster": -0.62, "HSE06-D3(BJ)": -0.84, "rev-vdW-DF2": -0.63, "RPBE": 0.0, "ωB97M-V": -0.61}, "agreement": "The slab's 4 methods with dispersion agree on the sign, and span 0.23 eV, or 34% of r²SCAN+rVV10's value.", "zero_point_term_to_add_eV": {"r²SCAN+rVV10": 0.0}}, {"quantity": "reaction energy", "definition": "The energy of the products apart less that of the reactants apart. It's negative where the step releases energy. The surface after was relaxed from this path's end, and may not be in its lowest form.", "eV": {"r²SCAN+rVV10": 0.05, "CCSD(T) on a cluster": -0.01, "HSE06-D3(BJ)": -0.17, "rev-vdW-DF2": -0.05, "RPBE": 0.29, "ωB97M-V": 0.03}, "agreement": "The slab's 4 methods with dispersion disagree on the sign, and span 0.22 eV. RPBE, without dispersion, has the same sign as r²SCAN+rVV10.", "zero_point_term_to_add_eV": {"r²SCAN+rVV10": -0.03}}, {"quantity": "reaction energy before anything leaves", "definition": "The energy of the path's end less that of the reactants apart.", "eV": {"r²SCAN+rVV10": -0.32, "CCSD(T) on a cluster": -0.28, "HSE06-D3(BJ)": -0.55, "rev-vdW-DF2": -0.35, "RPBE": 0.4, "ωB97M-V": -0.27}, "agreement": "The slab's 4 methods with dispersion agree on the sign, and span 0.28 eV, or 88% of r²SCAN+rVV10's value. RPBE, without dispersion, has the opposite sign to r²SCAN+rVV10.", "zero_point_term_to_add_eV": {"r²SCAN+rVV10": 0.01}}, {"quantity": "desorption energy of what leaves", "definition": "The energy of the products apart less that of the path's end. It includes the surface's relaxation afterwards, and no barrier to it was searched for.", "eV": {"r²SCAN+rVV10": 0.37, "CCSD(T) on a cluster": 0.27, "HSE06-D3(BJ)": 0.38, "rev-vdW-DF2": 0.3, "RPBE": -0.11, "ωB97M-V": 0.29}, "agreement": "The slab's 4 methods with dispersion agree on the sign, and span 0.09 eV, or 24% of r²SCAN+rVV10's value. RPBE, without dispersion, has the opposite sign to r²SCAN+rVV10.", "zero_point_term_to_add_eV": {"r²SCAN+rVV10": -0.05}}], "rate_constants": {"about": "log₁₀ of rates in s⁻¹ over one saddle at one site, by harmonic transition-state theory. Each takes its method's energies, and r²SCAN+rVV10's quantum vibrations of the atoms that the zero-point terms cover, with those under 50 cm⁻¹ raised to that. The spread is that of the methods with dispersion. It isn't the whole error, since tunnelling, other paths, anharmonic motion and the other atoms' entropy are left out. None is given where a barrier is too low for the theory, or from a molecule that the method binds by under 3kT. They haven't been checked against measurements, and aren't rates of growth or etching.", "tables": [{"of": "From the gas over the saddle. It's for a free site and an ideal gas at 1 Torr, and holds while adsorbed molecules mostly desorb again. None is given where they would mostly fill the site.", "rates": [{"celsius": 300, "log10_per_second": {"r²SCAN+rVV10": -2.4, "CCSD(T) on a cluster": -4.6, "HSE06-D3(BJ)": -1.2, "rev-vdW-DF2": -2.3, "RPBE": -9.6, "ωB97M-V": -5.0}, "spread_in_decades": 3.8}, {"celsius": 400, "log10_per_second": {"r²SCAN+rVV10": -1.7, "CCSD(T) on a cluster": -3.6, "HSE06-D3(BJ)": -0.7, "rev-vdW-DF2": -1.6, "RPBE": -7.8, "ωB97M-V": -3.9}, "spread_in_decades": 3.2}, {"celsius": 500, "log10_per_second": {"r²SCAN+rVV10": -1.1, "CCSD(T) on a cluster": -2.8, "HSE06-D3(BJ)": -0.2, "rev-vdW-DF2": -1.0, "RPBE": -6.5, "ωB97M-V": -3.1}, "spread_in_decades": 2.9}]}, {"of": "From the path's start over the saddle. The molecule can desorb instead, so this doesn't rank gases by how readily they react.", "rates": [{"celsius": 300, "log10_per_second": {"r²SCAN+rVV10": 3.0, "CCSD(T) on a cluster": 1.3, "HSE06-D3(BJ)": 2.7, "rev-vdW-DF2": 3.5, "RPBE": null, "ωB97M-V": 0.9}, "spread_in_decades": 2.6}, {"celsius": 400, "log10_per_second": {"r²SCAN+rVV10": 4.5, "CCSD(T) on a cluster": 3.0, "HSE06-D3(BJ)": 4.2, "rev-vdW-DF2": 4.9, "RPBE": null, "ωB97M-V": 2.7}, "spread_in_decades": 2.2}, {"celsius": 500, "log10_per_second": {"r²SCAN+rVV10": 5.6, "CCSD(T) on a cluster": 4.3, "HSE06-D3(BJ)": 5.3, "rev-vdW-DF2": 6.0, "RPBE": null, "ωB97M-V": 4.0}, "spread_in_decades": 2.0}]}, {"of": "Backwards from the path's end over the saddle. The molecule can desorb instead, so this doesn't rank gases by how readily they react.", "rates": [{"celsius": 300, "log10_per_second": {"r²SCAN+rVV10": 6.2, "CCSD(T) on a cluster": 4.3, "HSE06-D3(BJ)": 5.4, "rev-vdW-DF2": 6.0, "RPBE": null, "ωB97M-V": 4.0}, "spread_in_decades": 2.2}, {"celsius": 400, "log10_per_second": {"r²SCAN+rVV10": 7.1, "CCSD(T) on a cluster": 5.6, "HSE06-D3(BJ)": 6.5, "rev-vdW-DF2": 7.0, "RPBE": null, "ωB97M-V": 5.3}, "spread_in_decades": 1.8}, {"celsius": 500, "log10_per_second": {"r²SCAN+rVV10": 7.9, "CCSD(T) on a cluster": 6.5, "HSE06-D3(BJ)": 7.3, "rev-vdW-DF2": 7.8, "RPBE": null, "ωB97M-V": 6.3}, "spread_in_decades": 1.6}]}]}, "states": {"about": "All of these are r²SCAN+rVV10's, unless a key names another method. An atom's number is its place in the cell, and a bonded neighbour is any atom within about 1.3 times the sum of the covalent radii, which at a saddle can be a mere contact. Energies count from the surface before the step, with any arriving gas far away. An imaginary wavenumber is from DFT's curvature along a direction that the optimiser's model gave, so its size is a lower limit. Stiff vibrations are the harmonic ones above 1300 cm⁻¹, of the atoms around the reacting bonds alone. Bader's charges are left out where their basins were doubtful, and on a slab with covalent bonds between like atoms, where their signs can mislead. Löwdin's are on another scale, and are too positive by the electrons that their orbitals miss, as their mean shows. A slab's gap and edges are those of the whole thin slab at its k-points, surface states and underside included, so they aren't the material's own. Those points omit Γ, so they can overstate even the slab's gap, and serve only to compare states. Where a molecule has no bound empty level, its LUMO is a state of its box. The dipole is the whole cell's, and is positive where its positive end is on top.", "in_order": [{"state": "the surface before the step", "is": "a minimum", "lengths_Å": {"Ge5–H89": 1.54}, "stiff_vibrations_per_cm": [2036], "bonded_neighbours_Å": {"Ge5": "H89 1.54, Ge18 2.44, Ge14 2.44, Ge17 2.44", "H89": "Ge5 1.54"}, "loewdin_charges_e": {"Ge5": 0.1, "H89": -0.02, "mean of all atoms": 0.03}, "gap_eV": {"r²SCAN+rVV10": 1.32, "HSE06-D3(BJ)": 1.65}, "band_edges_from_the_vacuum_eV": {"r²SCAN+rVV10": {"highest_filled": -4.62, "lowest_empty": -3.3}, "HSE06-D3(BJ)": {"highest_filled": -4.78, "lowest_empty": -3.13}}, "dipole_e_Å": 0.01}, {"state": "the arriving gas", "is": "a molecule of GaCl₃", "lengths_Å": {"Ga91–Cl92": 2.1}, "bonded_neighbours_Å": {"Ga91": "Cl92 2.10, Cl93 2.10, Cl94 2.10", "Cl92": "Ga91 2.10"}, "loewdin_charges_e": {"Ga91": 0.85, "Cl92": -0.21, "mean of all atoms": 0.05}, "homo_lumo_gap_eV": {"r²SCAN+rVV10": 5.66, "HSE06-D3(BJ)": 6.6}}, {"state": "the path's start", "is": "a minimum", "energy_eV": -0.68, "lengths_Å": {"Ga91–Ge5": 3.39, "Cl92–H89": 2.98, "Ge5–H89": 1.61, "Ga91–Cl92": 2.14}, "stiff_vibrations_per_cm": [1919], "bonded_neighbours_Å": {"Ge5": "H89 1.61, Ge18 2.44, Ge14 2.44, Ge17 2.44", "H89": "Ge5 1.61, Ga91 1.78", "Ga91": "H89 1.78, Cl92 2.14, Cl93 2.14, Cl94 2.14", "Cl92": "Ga91 2.14"}, "loewdin_charges_e": {"Ge5": 0.2, "H89": -0.12, "Ga91": 0.74, "Cl92": -0.27, "mean of all atoms": 0.03}, "gap_eV": {"r²SCAN+rVV10": 1.3, "HSE06-D3(BJ)": 1.64}, "dipole_e_Å": -0.58, "other_bonds_since_the_reactants": "H89–Ga91 formed"}, {"state": "the saddle", "is": "a saddle", "energy_eV": 0.5, "lengths_Å": {"Ga91–Ge5": 2.6, "Cl92–H89": 1.65, "Ge5–H89": 1.9, "Ga91–Cl92": 2.39}, "angles_deg": {"H89–Ge5–Ga91": 45, "Cl92–Ga91–Ge5": 91, "Ge5–H89–Cl92": 174, "Ga91–Cl92–H89": 50}, "imaginary_wavenumber_per_cm": 778, "bonded_neighbours_Å": {"Ge5": "H89 1.90, Ge14 2.45, Ge18 2.45, Ge17 2.48, Ga91 2.60", "H89": "Cl92 1.65, Ga91 1.83, Ge5 1.90", "Ga91": "H89 1.83, Cl93 2.13, Cl94 2.13, Cl92 2.39, Ge5 2.60", "Cl92": "H89 1.65, Ga91 2.39"}, "loewdin_charges_e": {"Ge5": -0.06, "H89": 0.15, "Ga91": 0.63, "Cl92": -0.21, "mean of all atoms": 0.03}, "gap_eV": {"r²SCAN+rVV10": 1.24, "HSE06-D3(BJ)": 1.6}, "dipole_e_Å": -0.43}, {"state": "the path's end", "is": "a minimum", "energy_eV": -0.32, "lengths_Å": {"Ga91–Ge5": 2.41, "Cl92–H89": 1.32, "Ge5–H89": 3.84, "Ga91–Cl92": 2.65}, "stiff_vibrations_per_cm": [2358], "bonded_neighbours_Å": {"Ge5": "Ga91 2.41, Ge18 2.44, Ge14 2.44, Ge17 2.45", "H89": "Cl92 1.32", "Ga91": "Cl93 2.16, Cl94 2.16, Cl92 2.65, Ge5 2.41", "Cl92": "H89 1.32, Ga91 2.65"}, "loewdin_charges_e": {"Ge5": -0.07, "H89": 0.25, "Ga91": 0.52, "Cl92": -0.04, "mean of all atoms": 0.03}, "gap_eV": {"r²SCAN+rVV10": 1.31, "HSE06-D3(BJ)": 1.65}, "dipole_e_Å": -0.43}, {"state": "the surface after the step", "is": "a minimum", "lengths_Å": {"Ga91–Ge5": 2.41}, "bonded_neighbours_Å": {"Ge5": "Ga91 2.41, Ge18 2.44, Ge14 2.45, Ge17 2.45", "Ga91": "Cl93 2.14, Cl94 2.14, Ge5 2.41"}, "loewdin_charges_e": {"Ge5": -0.07, "Ga91": 0.57, "mean of all atoms": 0.03}, "gap_eV": {"r²SCAN+rVV10": 1.3, "HSE06-D3(BJ)": 1.64}, "band_edges_from_the_vacuum_eV": {"r²SCAN+rVV10": {"highest_filled": -5.25, "lowest_empty": -3.95}, "HSE06-D3(BJ)": {"highest_filled": -5.42, "lowest_empty": -3.78}}, "dipole_e_Å": -0.42}, {"state": "the leaving gas", "is": "a molecule of HCl", "lengths_Å": {"Cl92–H89": 1.28}, "stiff_vibrations_per_cm": [2971], "bonded_neighbours_Å": {"H89": "Cl92 1.28", "Cl92": "H89 1.28"}, "loewdin_charges_e": {"H89": 0.28, "Cl92": -0.19, "mean of all atoms": 0.05}, "homo_lumo_gap_eV": {"r²SCAN+rVV10": 7.77, "HSE06-D3(BJ)": 8.29}}]}, "structures": {"about": "Positions in Å of the reacting groups and the atoms that hold them, with the vacuum along +z. The slab is periodic in its plane, so two bonded atoms may be printed a cell apart. The minima and saddles are r²SCAN+rVV10's.", "the path's start": "Ge5 2.01 5.77 17.92; Ge14 2.01 3.41 17.31; Ge17 -0.03 6.95 17.32; Ge18 4.05 6.95 17.31; H89 2.02 5.76 19.53; Ga91 2.01 5.77 21.31; Cl92 3.84 4.71 21.65; Cl93 2.01 7.88 21.64; Cl94 0.18 4.71 21.64", "the saddle": "Ge5 2.02 5.76 18.10; Ge14 2.00 3.43 17.33; Ge17 -0.02 6.94 17.36; Ge18 4.03 6.94 17.33; H89 2.95 5.23 19.67; Ga91 1.60 6.00 20.64; Cl92 3.63 4.84 21.12; Cl93 1.84 7.99 21.38; Cl94 0.00 4.80 21.38", "the path's end": "Ge5 2.01 5.77 18.11; Ge14 1.98 3.46 17.32; Ge17 0.00 6.92 17.31; Ge18 4.01 6.93 17.33; H89 3.87 3.45 20.54; Ga91 1.80 5.84 20.51; Cl92 3.88 4.45 21.40; Cl93 2.34 7.62 21.62; Cl94 0.26 4.68 21.47"}, "run_times": ["relaxations with the learned potential PET-MAD and D3(BJ) (90 atoms): 14 s on 8 vCPUs (Intel Xeon).", "search for the step's paths with the learned potential PET-MAD and D3(BJ) (94 atoms): 556 s on 16 vCPUs (AMD EPYC).", "r²SCAN+rVV10 relaxation in our DFT code, with the learned potential PET-MAD choosing the steps, 3 runs (90 to 94 atoms): 60 to 143 s each on 16 vCPUs (AMD EPYC, Intel Xeon).", "r²SCAN+rVV10 single point in our DFT code, with a search for lower electronic states, 6 runs (90 to 94 atoms): 209 to 416 s each on 16 vCPUs (AMD EPYC 9755, Intel Xeon, Intel Xeon 6975P-C).", "r²SCAN+rVV10 relaxation of a molecule in our DFT code, with the learned potential PET-MAD choosing the steps, 2 runs (2 to 4 atoms): 12 to 15 s each on 8 vCPUs (AMD EPYC).", "r²SCAN+rVV10 single point of a molecule in our DFT code, with a search for lower electronic states, 2 runs (2 to 4 atoms): 17 to 41 s each on 8 vCPUs (AMD EPYC, Intel Xeon).", "r²SCAN+rVV10 search for saddles and their ends in our DFT code, with the learned potential PET-MAD choosing the steps (94 atoms): 833 s on 16 vCPUs (Intel Xeon).", "rev-vdW-DF2 single point of a molecule in our DFT code, with a search for lower electronic states, 2 runs (2 to 4 atoms): 13 to 31 s each on 8 vCPUs (AMD EPYC, Intel Xeon).", "RPBE single point of a molecule in our DFT code, with a search for lower electronic states, 2 runs (2 to 4 atoms): 8 to 14 s each on 8 vCPUs (AMD EPYC, Intel Xeon).", "HSE06-D3(BJ) single point of a molecule in our DFT code, with a search for lower electronic states, 2 runs (2 to 4 atoms): 15 to 35 s each on 8 vCPUs (AMD EPYC, Intel Xeon).", "ωB97M-V single point of a molecule in our DFT code, with a search for lower electronic states, 2 runs (2 to 4 atoms): 29 to 86 s each on 8 vCPUs (AMD EPYC, Intel Xeon).", "rev-vdW-DF2 single point in our DFT code, with a search for lower electronic states (90 atoms): 219 s on 16 vCPUs (AMD EPYC 9755).", "RPBE single point in our DFT code, with a search for lower electronic states (90 atoms): 116 s on 16 vCPUs (Intel Xeon).", "HSE06-D3(BJ) single point in our DFT code, with a search for lower electronic states (90 atoms): 2,383 s on 16 vCPUs (Intel Xeon).", "ωB97M-V single point in our DFT code, with a search for lower electronic states (90 atoms): 4,509 s on 16 vCPUs (Intel Xeon 6975P-C).", "rev-vdW-DF2 single points on 4 structures in our DFT code, with a search for lower electronic states (94 atoms): 1,154 s on 16 vCPUs (Intel Xeon).", "RPBE single points on 4 structures in our DFT code, with a search for lower electronic states (94 atoms): 690 s on 16 vCPUs (Intel Xeon).", "HSE06-D3(BJ) single points on 4 structures in our DFT code, with a search for lower electronic states (94 atoms): 96 s on one H100.", "ωB97M-V single points on 4 structures in our DFT code, with a search for lower electronic states (94 atoms): 274 s on one H100.", "r²SCAN+rVV10 force constants by finite differences in our DFT code, 5 runs (90 to 94 atoms): 433 to 2,581 s each on 16 vCPUs (AMD EPYC, Intel Xeon).", "r²SCAN+rVV10 force constants by finite differences in our DFT code, 2 runs (2 to 4 atoms): 50 to 71 s each on 8 vCPUs (AMD EPYC, Intel Xeon).", "single points of a molecule or a capped cluster in HSE06-D3(BJ), ωB97M-V, r²SCAN+rVV10, in a triple-zeta basis, in our DFT code, 7 runs (2 to 18 atoms): 5 to 89 s each on 8 vCPUs (AMD EPYC, AMD EPYC 9755, Intel Xeon).", "CCSD(T) of a molecule or a capped cluster in a triple-zeta basis, with MP2 in a quadruple-zeta one, in our DFT code (14 atoms): 59 s on 16 vCPUs (Intel Xeon 6975P-C).", "CCSD(T) of a molecule or a capped cluster in a triple-zeta basis, with MP2 in a quadruple-zeta one, in our DFT code, 2 runs (2 to 4 atoms): 5 to 20 s each on 8 vCPUs (AMD EPYC).", "CCSD(T) of a molecule or a capped cluster in a triple-zeta basis, with MP2 in a quadruple-zeta one, in our DFT code, 4 runs (16 to 18 atoms): 58 to 256 s each on 32 vCPUs (AMD EPYC, Intel Xeon)."]}